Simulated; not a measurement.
{"formula": "CaGa3Ge", "space_group": "Cm", "property": "electric field gradients and quadrupole couplings", "method": {"name": "r²SCAN", "program": "dft", "known_error": "In our tests on 74 crystals, 83 quadrupole couplings of various elements lay typically 10% from the measured ones, and within 25% four times in five, though small ones can be far off."}, "notes": ["The gradients are for atoms at rest. Vzz is the tensor's principal value of largest size. A coupling is the size of eQVzz/h, for the isotope's tabulated quadrupole moment Q (Stone, IAEA, INDC(NDS)-0833, 2021). A site's number counts its element's sites in the structure's order."], "caution": "Some of these results are doubtful; see the notes after them.", "structure": {"cell": {"a": 6.39, "b": 5.8, "c": 5.879, "beta": 107.99}, "sites": [["Ca", "2a", 0, 0, 0], ["Ga", "2a", 0.4005, 0, 0.7735], ["Ga", "4b", 0.0216, 0.22, 0.5077], ["Ge", "2a", 0.6072, 0, 0.2167]], "relaxed_in": "r²SCAN", "starting_structure": "a calculated one from the Alexandria database"}, "values": {"sites": {"Ca": {"Vzz_1e21_V_per_m2": 1.69, "asymmetry": 0.53, "isotope": "43Ca", "quadrupole_coupling_size_MHz": 1.67, "highest_NQR_line_MHz": 0.348}, "Ga1": {"Vzz_1e21_V_per_m2": 5.18, "asymmetry": 0.24, "Vzz_axis": "at 37° to its shortest bond (to Ge)", "isotope": "69Ga", "quadrupole_coupling_size_MHz": 21.4, "highest_NQR_line_MHz": 10.8}, "Ga2": {"Vzz_1e21_V_per_m2": 9.18, "asymmetry": 0.36, "Vzz_axis": "at 81° to its shortest bond (to Ge)", "isotope": "69Ga", "quadrupole_coupling_size_MHz": 38.0, "highest_NQR_line_MHz": 19.4}, "Ge": {"Vzz_1e21_V_per_m2": 7.14, "asymmetry": 0.42, "isotope": "73Ge", "quadrupole_coupling_size_MHz": 33.9, "highest_NQR_line_MHz": 5.56}}}, "ground_state": {"method": "r²SCAN", "program": "dft", "energy_above_hull_meV_per_atom": 84, "magnetic_order": "none"}, "notes_on_the_results": {"notes": ["By Löwdin's projections, Ga1's p orbital along the axis of Vzz holds 0.68 electrons, and the two across it 0.80 each on average; Ga2's p orbital along the axis of Vzz holds 0.56 electrons, and the two across it 0.73 each on average. These counts move charge from anions to cations, so they compare only between sites with like neighbours, and to about 0.03 electron. In our tests an imbalance of under 0.2 electron followed the gradient poorly.", "At Ca and Ge, a coarser mesh of k-points may change the gradient by up to a quarter, or by 0.04 × 10²¹ V/m² where it is small."]}, "run_times": {"this_property": ["r²SCAN single point with electric field gradients, 2 runs (5 atoms): 22 s (2,023 k-points) and 37 s (3,920 k-points) on 16 vCPUs (AMD EPYC).", "r²SCAN single point (5 atoms, 980 k-points): 47 s on 4 vCPUs (AMD EPYC).", "Together these used 19 vCPU-minutes."]}}